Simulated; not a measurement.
{"formula": "Ag2CuPSe4", "space_group": "I-4", "property": "quasiparticle band gap", "method": {"name": "G₀W₀ from r²SCAN with the DFT code's correction for the incomplete basis, without phonons or spin–orbit coupling, but for the values that name the coupling", "program": "The DFT code, with the basis correction from", "known_error": "In our tests on 40 compounds of Cu, G₀W₀ from r²SCAN with the basis correction and the self-energy's diagonal alone missed 26 measured band gaps by 0.3 eV on average (by 14% in the median) and by 0.8 at worst, and was too wide in 6 and too narrow in 20. It lay from 0.19 eV below to 0.78 eV above the 14 measured optical gaps, which excitons can lower, and differed from them by 7% in the median. Spin–orbit coupling was included in those tests."}, "notes": ["For the gap with spin–orbit coupling, each band edge is moved as the coupling moves it in r²SCAN."], "values": {"band_gap_eV": 1.26, "gap_type": "direct", "valence_top_at": "Γ", "conduction_bottom_at": "Γ", "least_direct_gap_eV": 1.26, "numerical_error_eV": 0.26, "quasiparticle_weight_at_valence_top": 0.71, "quasiparticle_weight_at_conduction_bottom": 0.75, "gap_between_the_same_states_in_r²SCAN_eV": 0.64, "gap_between_the_same_states_with_bare_exchange_eV": 7.4, "band_gap_with_spin_orbit_eV": 1.21, "least_direct_gap_with_spin_orbit_eV": 1.21}, "structure": {"cell": {"a": 5.94, "c": 10.575}, "sites": [["Ag", "2a", 0, 0, 0], ["Ag", "2c", 0, 0.5, 0.25], ["Cu", "2b", 0, 0, 0.5], ["P", "2d", 0, 0.5, 0.75], ["Se", "8g", 0.202, 0.2648, 0.6273]], "relaxed_in": "r²SCAN", "starting_structure": "a calculated one from the Alexandria database"}, "ground_state": {"method": "r²SCAN", "program": "dft", "energy_above_hull_meV_per_atom": 13, "band_gap_eV": 0.64, "magnetic_order": "none"}, "notes_on_the_results": {"notes": ["On 64 k-points, with the screening and the empty bands cut off at 100 eV, G₀W₀'s gap is an unconverged 0.97 eV between the final edge states. Extrapolating the mesh, from 32 and 64 points, changes that by +0.06 eV. The DFT code's own correction for the incomplete basis, taken from two further runs on that finer mesh, one without it and one with it and with the program's own choice of bands and screening cutoff, changes it by +0.23 eV. The numerical error is about ±0.26 eV, mostly from the basis. The basis's share of that error isn't measured for this crystal, but is taken as 40% of the correction, and at least 0.25 eV.", "The compact d levels of Ag and Cu converge very slowly with the basis in GW, so where they form a band edge, the gap rests on the DFT code's correction for that basis, and may be off by a few tenths of an eV.", "As is usual, this G₀W₀ takes only the self-energy's diagonal, and linearises the quasiparticle equation. The weights Z are from the runs without the basis correction.", "The DFT code gives the quasiparticle levels and their correction for the basis, and our own scripts extrapolate them in k-points and interpolate them onto a denser mesh of k-points."]}, "run_times": {"this_property": ["G₀W₀@r²SCAN quasiparticle energies with their ground state (8 atoms, 32 k-points, 487 bands, 100 eV screening cutoff): 42 s on 4 vCPUs (AMD EPYC).", "G₀W₀@r²SCAN quasiparticle energies with their ground state (8 atoms, 4×4×4 k-mesh, 487 bands, 100 eV screening cutoff): 42 s on 16 vCPUs (AMD EPYC).", "r²SCAN single point with band energies, 2 runs (8 atoms, 128 k-points): 15 s (bands at 11 k-points) and 20 s (bands at 1 k-point) on 4 vCPUs (AMD EPYC).", "G₀W₀@r²SCAN quasiparticle energies without the basis correction, with their ground state (8 atoms, 4×4×4 k-mesh, 487 bands, 100 eV screening cutoff): 3.9 min on 4 vCPUs (Intel Xeon).", "G₀W₀@r²SCAN quasiparticle energies with the basis correction, with their ground state (8 atoms, 4×4×4 k-mesh, 317 bands, 100 eV screening cutoff): 3.1 min on 4 vCPUs (Intel Xeon).", "r²SCAN+SOC single point with band energies (8 atoms, 75 k-points, with a search for the band edges over many further k-points): 31 s on 16 vCPUs (AMD EPYC).", "Together these used 53 vCPU-minutes."]}}